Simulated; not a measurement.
{"material": "amorphous SiO₂/largely crystalline HfO₂ with an oxide layer of 75% Dy and 25% Sn", "family": "dipole layers between amorphous silica and largely crystalline hafnia", "design": {"dopant": "Dy", "codopant": "Sn", "share": 25}, "added_cations_1e14_per_cm2": {"Dy": 5.44, "Sn": 1.81}, "method": "Learned potentials made this structure. NEP89 quenched the two films, and PET-MAD relaxed them, and then, with every mass set to 25 u, melted the middle of the stack at 5000 K, held it at 3200 K for 4.5 ps, cooled it to 1400 K in 9 ps and then to 100 K, and relaxed it. r²SCAN in our DFT code at 500 eV (PAW, Γ point, dipole correction) then relaxed it for up to 12 steps, towards 0.12 eV/Å. Atoms tagged 0 stayed where the potentials put them, and those tagged 2 moved as one body. The undoped stacks' and crystalline oxides' values were calculated beforehand in our DFT code, with the same PAW files. A threshold shift is the vacuum step of a blank, which is the same stack with a layer of HfO₂, less this stack's. The learned potential is poor for open 4f shells, so it melted Y in place of Dy, and only the DFT relaxation tells the two apart. There Dy is trivalent, with its 4f electrons held in the core, so their levels are left out of the gap.", "check_against_measurements": "This method missed its check: for six elements, differences between mean shifts were 0.32 V off, where 0.25 was allowed and predicting no change gives 0.44. That supports a large change's direction, and not its size. The other quantities are unchecked. Measured with Dy alone, in other stacks: about −0.25 V from a 1 nm cap, of which an unknown share reached the interface (Van Elshocht et al., Journal of Vacuum Science and Technology B 27, 209, 2009). No measured shift was compared for Sn.", "limits": "There is no silicon channel, gate metal or fixed charge, and the layer was put at the interface by hand. The potentials have no explicit long-range electrostatics. PET-MAD's energies favour large dipoles more than r²SCAN's do, so it probably exaggerates differences between layers. The slab's free faces can set its gap. The melt's height is fixed by an assumed volume for each oxide, which the added thickness mostly repeats.", "note": "This is one small glass. Its step scatters from glass to glass by 0.6 to 1.2 V, depending on the layer, so only the mean of many is a prediction. A state's shares are as our DFT code divides it among the atoms, and another division would give other shares.", "caution": "Some of these results are doubtful; see the notes after them.", "zero_of_the_shifts": "The blank only adds HfO₂ to HfO₂, which should shift nothing, yet its vacuum step lies 0.26 ± 0.05 V from that of the stack with no layer, for an unknown cause. So the zero of these shifts is unsure by about that much, and those from the blank were mostly more negative than the measured ones. This layer's mean shift is negative from the blank and positive from the stack with no layer, so the calculation doesn't show which way it moves a threshold.", "threshold_shift_of_all_cells_V": {"mean": -0.245, "standard_error": 0.073, "cells": 123, "mean_from_the_stack_with_no_layer": 0.01}, "r2SCAN": {"vacuum_step_hafnia_less_silica_eV": 0.674, "slab_gap_eV": 2.504, "highest_filled_state_shares": {"Si": 0.0, "O": 0.93, "Hf": 0.04, "Dy": 0.03, "Sn": 0.0}, "lowest_empty_state_shares": {"Si": 0.06, "O": 0.6, "Hf": 0.03, "Dy": 0.03, "Sn": 0.28}, "threshold_shift_V": -2.093, "largest_force_left_eV_per_angstrom": 0.069, "dopants": {"Dy": {"effective_coordination_number": 5.63, "oxygen_bond_angstrom": 2.289, "share_of_its_oxygens_on_Si": 0.41, "share_of_its_oxygens_on_Hf": 0.75}, "Sn": {"effective_coordination_number": 4.77, "oxygen_bond_angstrom": 2.027, "share_of_its_oxygens_on_Si": 0.22, "share_of_its_oxygens_on_Hf": 0.78}}, "Si_O_Si_bridges": 41, "oxygens_on_one_Si": 14, "O_O_bonds": 0}, "structure_from_the_learned_potentials": {"cell_angstrom": [10.5, 10.5, 29.0], "elements": "Si O O Si Si Si Si O O Si Si O Si O O O O O O Si O O Si O O O O Si O Si O Si O O O O O O Si O O O Si O Si O Si Si O Si O Si Si O O Si O O O O O O O Si O Si O O O O O O O O O Hf Hf Hf O O O Hf O Hf O Hf O Hf Hf Hf O O O Hf O O Hf Hf O O Hf Hf O O O Hf O O Hf O O Hf O O O O O Hf Hf O O Hf O O Hf O O Hf Hf O O O O O O O O O O O Hf O O O O O Dy O Dy Sn Dy O O O Dy O O O O O O Sn Dy Dy O", "tags": "000110000011010101110110011001011111011101001111100011011110010010101010121212222212222122112112112121211122111211212122112212222111211211211122111111111111111111111", "positions_angstrom": [[0.76, 0.581, 5.808], [4.452, 4.374, 7.974], [8.65, 3.185, 6.697], [2.281, 3.519, 11.675], [10.012, 4.24, 10.455], [4.683, 7.5, 6.507], [5.706, 1.906, 5.9], [0.191, 9.733, 6.514], [2.17, 0.05, 5.155], [8.631, 1.666, 6.108], [7.02, 7.08, 10.924], [4.0, 7.988, 10.385], [9.533, 9.768, 7.657], [5.453, 4.269, 13.698], [4.379, 6.017, 5.894], [0.941, 3.532, 10.784], [1.183, 1.844, 6.733], [1.824, 10.342, 10.676], [10.284, 5.794, 10.854], [7.394, 1.372, 14.904], [5.341, 3.475, 5.635], [5.52, 9.993, 9.234], [9.06, 2.909, 12.921], [3.704, 10.429, 7.41], [3.813, 7.754, 7.863], [4.346, 10.3, 11.593], [8.903, 3.441, 11.334], [9.352, 4.511, 7.3], [2.787, 3.875, 5.997], [9.764, 7.198, 16.216], [4.206, 8.718, 5.517], [5.125, 3.645, 15.169], [10.219, 10.006, 9.101], [5.577, 4.88, 16.126], [1.434, 3.102, 17.518], [6.81, 10.329, 14.878], [7.197, 1.58, 5.357], [6.409, 8.595, 11.232], [3.232, 4.345, 9.088], [2.344, 4.434, 12.972], [8.646, 0.603, 7.35], [3.52, 3.899, 10.636], [1.56, 3.396, 6.944], [2.054, 3.38, 8.489], [3.025, 7.436, 9.189], [0.932, 2.162, 15.423], [10.004, 7.044, 11.807], [3.131, 0.736, 10.943], [1.631, 8.216, 9.177], [7.62, 7.162, 7.656], [9.89, 1.242, 5.114], [4.726, 0.668, 8.44], [5.082, 9.198, 10.579], [2.646, 1.875, 12.033], [8.622, 8.436, 7.653], [0.776, 9.266, 10.049], [7.268, 6.926, 9.297], [3.798, 1.362, 9.603], [10.138, 8.862, 20.128], [9.582, 4.357, 8.896], [0.354, 4.46, 6.665], [0.586, 8.252, 16.082], [4.675, 0.869, 5.18], [4.265, 4.461, 6.349], [6.088, 2.287, 15.47], [3.661, 10.243, 5.785], [2.718, 5.872, 9.318], [8.454, 5.859, 7.072], [0.267, 6.89, 13.212], [5.608, 1.663, 7.517], [6.082, 6.026, 11.666], [6.298, 7.531, 6.769], [10.17, 4.813, 20.26], [6.497, 1.623, 23.883], [2.471, 4.741, 19.729], [5.058, 1.622, 22.358], [2.92, 1.685, 16.776], [10.314, 5.117, 22.353], [6.171, 10.37, 22.071], [8.941, 5.116, 23.822], [3.645, 6.877, 21.878], [10.309, 1.621, 22.355], [9.48, 3.175, 18.253], [5.056, 8.623, 22.363], [3.643, 10.375, 21.875], [7.644, 10.37, 23.456], [8.903, 3.361, 21.87], [2.844, 6.836, 19.735], [7.647, 6.869, 23.456], [7.647, 3.366, 23.454], [4.183, 2.905, 17.79], [6.456, 7.117, 17.465], [3.685, 8.627, 23.835], [7.075, 8.757, 16.511], [10.386, 5.739, 16.038], [8.897, 6.871, 21.871], [0.667, 9.013, 18.261], [3.437, 0.171, 19.739], [1.245, 8.622, 23.883], [4.911, 5.37, 20.286], [2.394, 6.871, 23.46], [4.232, 3.494, 19.679], [6.18, 3.37, 22.062], [7.614, 5.505, 19.7], [4.109, 0.376, 17.847], [0.918, 3.323, 19.543], [0.93, 3.369, 22.062], [6.502, 5.118, 23.883], [8.404, 10.096, 19.734], [3.543, 3.241, 15.345], [4.776, 8.376, 20.223], [2.396, 3.369, 23.457], [9.655, 10.473, 18.181], [1.41, 0.345, 17.326], [0.923, 6.871, 22.07], [10.316, 1.843, 20.321], [0.921, 10.372, 22.069], [6.093, 6.932, 19.483], [2.392, 10.372, 23.459], [8.937, 8.621, 23.826], [5.048, 8.733, 16.104], [1.539, 7.966, 14.267], [3.687, 1.622, 23.832], [3.652, 3.368, 21.874], [4.676, 6.682, 16.29], [6.172, 6.872, 22.072], [1.25, 5.119, 23.883], [10.308, 8.622, 22.355], [5.063, 5.119, 22.359], [7.672, 1.451, 19.748], [5.578, 7.02, 14.302], [7.075, 10.021, 17.958], [8.893, 10.372, 21.869], [7.541, 8.267, 19.921], [6.304, 3.451, 19.076], [6.497, 8.62, 23.886], [2.493, 1.924, 19.728], [10.48, 2.108, 12.909], [1.244, 1.625, 23.884], [4.96, 1.527, 20.235], [8.19, 3.472, 19.817], [3.137, 0.54, 14.799], [3.69, 5.12, 23.828], [8.937, 1.616, 23.828], [8.354, 7.055, 11.942], [8.433, 7.458, 15.259], [9.363, 6.771, 19.614], [1.06, 7.003, 18.777], [4.712, 9.567, 14.183], [10.225, 1.641, 17.15], [4.182, 5.989, 12.958], [8.897, 4.243, 13.803], [3.984, 6.687, 18.161], [8.541, 1.484, 16.022], [1.518, 4.448, 15.489], [0.861, 9.697, 13.625], [2.31, 9.033, 19.441], [9.201, 7.829, 17.617], [10.454, 8.446, 11.149], [2.869, 6.304, 15.214], [3.268, 8.129, 13.305], [1.36, 1.032, 13.866], [6.093, 1.538, 18.106], [7.364, 5.79, 13.89], [7.874, 1.858, 13.419]]}, "structure_after_r2SCAN": {"cell_angstrom": [10.5, 10.5, 29.0], "elements": "Si O O Si Si Si Si O O Si Si O Si O O O O O O Si O O Si O O O O Si O Si O Si O O O O O O Si O O O Si O Si O Si Si O Si O Si Si O O Si O O O O O O O Si O Si O O O O O O O O O Hf Hf Hf O O O Hf O Hf O Hf O Hf Hf Hf O O O Hf O O Hf Hf O O Hf Hf O O O Hf O O Hf O O Hf O O O O O Hf Hf O O Hf O O Hf O O Hf Hf O O O O O O O O O O O Hf O O O O O Dy O Dy Sn Dy O O O Dy O O O O O O Sn Dy Dy O", "tags": "000110000011010101110110011001011111011101001111100011011110010010101010121212222212222122112112112121211122111211212122112212222111211211211122111111111111111111111", "positions_angstrom": [[0.76, 0.581, 5.808], [4.452, 4.374, 7.974], [8.65, 3.185, 6.697], [2.291, 3.529, 11.643], [10.03, 4.265, 10.443], [4.683, 7.5, 6.507], [5.706, 1.906, 5.9], [0.191, 9.733, 6.514], [2.17, 0.05, 5.155], [8.631, 1.666, 6.108], [7.008, 7.064, 10.893], [3.996, 7.998, 10.362], [9.533, 9.768, 7.657], [5.482, 4.242, 13.508], [4.379, 6.017, 5.894], [0.954, 3.55, 10.754], [1.183, 1.844, 6.733], [1.828, 10.352, 10.646], [10.306, 5.827, 10.782], [7.389, 1.361, 14.723], [5.341, 3.475, 5.635], [5.525, 9.988, 9.212], [9.055, 2.866, 12.83], [3.704, 10.429, 7.41], [3.813, 7.754, 7.863], [4.349, 10.314, 11.555], [8.902, 3.469, 11.276], [9.352, 4.511, 7.3], [2.787, 3.875, 5.997], [9.776, 7.283, 16.027], [4.206, 8.718, 5.517], [5.153, 3.642, 14.987], [10.231, 10.032, 9.079], [5.699, 4.899, 15.879], [1.483, 3.262, 17.278], [6.825, 10.317, 14.701], [7.197, 1.58, 5.357], [6.406, 8.583, 11.206], [3.231, 4.353, 9.085], [2.327, 4.465, 12.918], [8.646, 0.603, 7.35], [3.54, 3.916, 10.617], [1.56, 3.396, 6.944], [2.054, 3.38, 8.489], [3.012, 7.442, 9.185], [0.923, 2.186, 15.26], [9.986, 7.05, 11.759], [3.13, 0.748, 10.918], [1.619, 8.22, 9.173], [7.62, 7.162, 7.656], [9.89, 1.242, 5.114], [4.726, 0.668, 8.44], [5.084, 9.198, 10.563], [2.649, 1.895, 11.986], [8.622, 8.436, 7.653], [0.767, 9.28, 10.045], [7.263, 6.934, 9.263], [3.799, 1.377, 9.578], [10.143, 8.969, 19.896], [9.582, 4.357, 8.896], [0.354, 4.46, 6.665], [0.594, 8.347, 15.918], [4.675, 0.869, 5.18], [4.265, 4.461, 6.349], [6.09, 2.271, 15.303], [3.661, 10.243, 5.785], [2.703, 5.877, 9.29], [8.454, 5.859, 7.072], [0.291, 6.871, 13.128], [5.608, 1.663, 7.517], [6.04, 5.995, 11.534], [6.298, 7.531, 6.769], [10.177, 4.904, 20.006], [6.498, 1.726, 23.638], [2.496, 4.847, 19.51], [5.059, 1.725, 22.112], [2.935, 1.774, 16.614], [10.315, 5.22, 22.108], [6.172, 10.474, 21.825], [8.942, 5.219, 23.576], [3.646, 6.98, 21.633], [10.31, 1.724, 22.109], [9.485, 3.28, 17.972], [5.057, 8.726, 22.118], [3.644, 10.478, 21.63], [7.645, 10.473, 23.21], [8.904, 3.465, 21.625], [2.863, 6.942, 19.529], [7.648, 6.973, 23.21], [7.648, 3.47, 23.208], [4.231, 3.007, 17.559], [6.497, 7.138, 17.255], [3.686, 8.73, 23.59], [7.119, 8.805, 16.345], [10.426, 5.84, 15.846], [8.898, 6.975, 21.626], [0.688, 9.104, 18.078], [3.448, 0.267, 19.51], [1.246, 8.725, 23.637], [4.922, 5.473, 20.053], [2.395, 6.975, 23.215], [4.267, 3.598, 19.448], [6.181, 3.473, 21.817], [7.629, 5.598, 19.476], [4.134, 0.456, 17.616], [0.953, 3.444, 19.297], [0.931, 3.472, 21.817], [6.503, 5.221, 23.638], [8.403, 10.187, 19.514], [3.571, 3.273, 15.146], [4.782, 8.472, 19.982], [2.397, 3.473, 23.211], [9.63, 10.525, 17.926], [1.418, 0.461, 17.203], [0.924, 6.975, 21.824], [10.33, 1.96, 20.05], [0.922, 10.476, 21.824], [6.118, 7.016, 19.285], [2.393, 10.476, 23.214], [8.938, 8.725, 23.58], [5.058, 8.74, 15.949], [1.592, 7.922, 14.166], [3.688, 1.725, 23.586], [3.653, 3.471, 21.629], [4.739, 6.704, 16.13], [6.173, 6.976, 21.826], [1.251, 5.222, 23.637], [10.309, 8.726, 22.11], [5.064, 5.222, 22.113], [7.703, 1.552, 19.493], [5.601, 7.031, 14.144], [7.062, 10.091, 17.752], [8.894, 10.476, 21.623], [7.558, 8.356, 19.697], [6.324, 3.555, 18.846], [6.498, 8.724, 23.64], [2.524, 2.031, 19.444], [10.437, 2.005, 12.77], [1.245, 1.728, 23.639], [4.978, 1.617, 19.981], [8.214, 3.568, 19.576], [3.131, 0.554, 14.664], [3.691, 5.224, 23.582], [8.938, 1.72, 23.583], [8.34, 7.006, 11.896], [8.448, 7.5, 15.059], [9.376, 6.868, 19.4], [1.066, 7.102, 18.565], [4.706, 9.602, 14.071], [10.21, 1.704, 16.972], [4.21, 5.991, 12.842], [8.931, 4.17, 13.757], [4.0, 6.758, 17.954], [8.575, 1.501, 15.785], [1.507, 4.483, 15.291], [0.908, 9.649, 13.479], [2.332, 9.119, 19.238], [9.17, 7.917, 17.402], [10.391, 8.466, 11.1], [2.902, 6.322, 15.068], [3.295, 8.136, 13.173], [1.332, 0.987, 13.768], [6.102, 1.628, 17.903], [7.358, 5.716, 13.906], [7.817, 1.842, 13.224]]}, "notes_on_the_results": {"known_limit": "Where our DFT code holds a lanthanide's 4f shell in the core, it uses pslibrary's PAW files with an added f projector. That projector was set by agreement with VASP, so a repeat in VASP isn't wholly independent. "}, "run_times": ["melt and quench of 2 cells with the learned potential PET-MAD, 64 runs (165 atoms): 2,145 to 5,283 s each on 4 vCPUs (AMD EPYC, Intel Xeon).", "r²SCAN relaxation in our DFT code, 126 runs (165 atoms): 118 to 1,327 s each on 16 vCPUs (AMD EPYC, Intel Xeon).", "HSE06 single point in our DFT code, 4 runs (165 atoms): 868 to 1,175 s each on 16 vCPUs (AMD EPYC, Intel Xeon)."]}